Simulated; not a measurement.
{"formula": "Ba3In2TeO9", "space_group": "P-3m1", "property": "effective masses", "method": {"name": "r²SCAN without spin–orbit coupling or phonons, as the bare bands' conductivity masses, averaged over each edge's carriers at 300 K", "program": "The DFT code and BoltzTraP2 26.3.1"}, "notes": ["A carrier's mass is the harmonic mean over directions.", "The distance to the next band is the least at one k-point, among the states within 0.1 eV of the edge.", "Spin–orbit coupling on its heavy atoms can change the masses markedly.", "Values are capped at 50 mₑ. A heavier mass is only rough, and the interpolation's noise can make it far too light.", "The remaining notes are on the crystal's structure and ground state.", "The gap of an oxide of Zn, Cd, In or tetravalent Sn in r²SCAN is often half the real one."], "caution": "Some of these results are doubtful; see the notes after them.", "structure": {"cell": {"a": 5.902, "c": 7.222}, "sites": [["Ba", "1a", 0, 0, 0], ["Ba", "2d", "1/3", "2/3", 0.3149], ["In", "2d", "1/3", "2/3", 0.8348], ["Te", "1b", 0, 0, 0.5], ["O", "3e", 0.5, 0, 0], ["O", "6i", 0.1554, 0.8446, 0.6537]], "relaxed_in": "r²SCAN", "starting_structure": "a calculated one, made by putting other elements into a structure from the Materials Project or the Crystallography Open Database and relaxing it with the learned potential PET-OMat"}, "values": {"electron_mass_mₑ": 0.22, "electron_density_of_states_mass_mₑ": 0.22, "effective_density_of_conduction_states_at_300_K_per_cm3": 2.5e+18, "conduction_bottom_at": "Γ", "distance_to_the_next_conduction_band_eV": 3.79, "hole_mass_mₑ": 3.1, "hole_masses_by_direction_mₑ": {"in the ab plane": 2.1, "along c": "over 50"}, "hole_density_of_states_mass_mₑ": 6.7, "effective_density_of_valence_states_at_300_K_per_cm3": 4.3e+20, "valence_top_at": "A", "distance_to_the_next_valence_band_eV": 0.0}, "ground_state": {"method": "r²SCAN", "program": "dft", "energy_above_hull_meV_per_atom": 9, "magnetic_order": "none"}, "notes_on_the_results": {"notes": ["Holes, whose edge lies at A: 2.08 mₑ in the ab plane and 57 along c, with a harmonic mean of 3.07. Their density-of-states mass, with all bands and valleys, is 6.68 mₑ. Two bands meet at the edge, to within 5 meV.", "The gap of these bands, 0.92 eV, is well under HSE06's with spin–orbit coupling, 1.77, so a light band's mass is probably too light.", "The remaining notes are on the crystal's structure and ground state.", "The crystal lies 9 meV per atom above another structure of this formula, one built by analogy with a form of Ba₃In₂WO₉, in space group Immm."], "on_the_method": {"known_error": "We have no test on bands as narrow as its holes', whose masses depend strongly on the functional, and whose real carriers often hop as small polarons."}}, "run_times": {"this_property": ["r²SCAN single point with band energies (15 atoms, 135 k-points, bands at 38 k-points): 16 s on 4 vCPUs (AMD EPYC).", "r²SCAN single point with band energies, 5 runs (15 atoms, 135 k-points): from 11 s (bands at 116 k-points) to 23 s (bands at 221 k-points) on 16 vCPUs, summing to 87 s.", "BoltzTraP2, band interpolation and Boltzmann transport (15 atoms, 4 bands, 603 irreducible k-points): 26 s on 4 vCPUs (AMD EPYC).", "Together these used 26 vCPU-minutes."]}}